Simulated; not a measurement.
{"material": "amorphous Zn₄₉Sn₂₉Al₁₂Ga₁₀ oxide", "nominal_atomic_percent": {"Al": 5.0, "Ga": 4.17, "O": 58.33, "Sn": 12.08, "Zn": 20.42}, "how_its_cells_were_made": "The learned potential PET-MAD-S 1.6 cooled 6 melts of about 99 atoms (starting temperature 2800 to 3700 K) at 62 to 81 K/ps, with its pressure corrected to DFT's, to 45% of their starting temperature, and then to 300 K in a few ps. VASP, in r²SCAN+rVV10 without spin, then relaxed each glass's atoms and volume at 0 K. Springs kept the hot anions from pairing. So fast a quench leaves more disorder than a real glass has, and the composition may really crystallise or unmix.", "cells": 6, "density": {"method": "The volume that VASP's r²SCAN+rVV10 gave after the learned potential's quench.", "known_error": "It was 4% from the measured density (root mean square) in 45 oxide glasses and dense films.", "g_per_cm3": 5.66}, "thermal_conductivity": {"method": "Calculated by the harmonic theory of Allen and Feldman, in r²SCAN+rVV10 without spin, by our plane-wave PAW DFT code. That relaxed each cell's atoms again at its volume, to 0.003 eV/Å, and found its force constants by perturbation theory, at 500 eV and Γ. They were interpolated to 4×4×4 wavevectors, with the long-ranged forces of the Born charges. A mode's diffusivity sums its couplings to the others by the heat flux, and we gave that sum's delta function a Gaussian's standard deviation of 1 to 1.1 meV, which is four spacings of the lower half of the modes. The modes have Bose–Einstein statistics, and the structure is frozen at every temperature. Anharmonicity, the long free paths of sound waves, any electrons' heat and a film's interfaces are left out.", "known_error": "It usually reads low, and it failed its check on films. For about 55 bulk oxide glasses at room temperature, it gave a median 0.8 of the measured value, and 0.65 to 1.1 for eight in ten. About a quarter of those were measured as diffusivities, which we multiplied by our own heat capacities. For 19 oxide and nitride films the median was 0.8 too, but that range was 0.5 to 1.6, and it predicted the changes between one laboratory's films no better than assuming none. In–Zn and In–Ga–Zn oxides read 0.45 to 0.75, and no oxide of Hf or Zr could be checked. Other temperatures are nearly unchecked, and the cold values can be much lower still, as Si₃N₄'s was at 100 K.", "numerical_tests": "In tests on three to fourteen oxide cells each, other k-points, a higher cutoff or HSE06 moved the value at 300 K by under 2%. Twice the atoms moved Al₂O₃'s by 2%, and SiO₂'s by −1 ± 8%. VASP's force constants, with our own sum, agreed within 3% in two cells.", "cautions": ["Some of these results are doubtful; see the notes after them."], "at_300_k_w_per_m_k": 0.777, "its_standard_error_over_the_cells": 0.01, "by_cell_at_300_k_w_per_m_k": {"1": 0.838, "2": 0.754, "3": 0.762, "4": 0.772, "5": 0.777, "6": 0.759}, "thermal_diffusivity_at_300_k_mm2_per_s": 0.3, "by_temperature_w_per_m_k": {"100 K": 0.436, "150 K": 0.574, "200 K": 0.667, "250 K": 0.732, "300 K": 0.777, "400 K": 0.833, "500 K": 0.863, "600 K": 0.881}, "notes_on_the_results": {"cautions": ["In cell 6, the Bragg reflections are near or over our limit for a glass, so there may be some crystalline order."]}}, "minimum_thermal_conductivity": {"method": "Cahill and Pohl's formula, for comparison, with the speeds of sound from Voigt's averages of VASP's r²SCAN+rVV10 elastic constants. For those a learned potential proposed how the ions follow a strain.", "known_error": "For about 75 oxides and nitrides, the value at 300 K was a median 1.0 times the measured one, and 0.7 to 1.6 for eight in ten. Such cells' Young's moduli average about a fifth under the measured ones, so the speeds are probably a tenth low.", "longitudinal_and_transverse_speeds_km_per_s": [5.27, 2.71], "at_300_k_w_per_m_k": 0.99, "at_high_temperature_w_per_m_k": 1.1}, "thermodynamics": {"method": "Our harmonic sums over the same r²SCAN+rVV10 modes of our DFT code, at constant volume.", "known_error": "They weren't checked against measurements. They leave out anharmonicity, expansion, the glass transition and the configurational entropy.", "heat_capacity_j_per_g_k": {"100 K": 0.2, "150 K": 0.292, "200 K": 0.364, "250 K": 0.418, "300 K": 0.458, "400 K": 0.51, "500 K": 0.539, "600 K": 0.557}, "vibrational_entropy_at_300_k_j_per_k_and_mole_of_atoms": 20.6, "zero_point_energy_mev_per_atom": 67.1}, "vibrations": {"method": "Our sums over the same harmonic r²SCAN+rVV10 modes and Allen–Feldman diffusivities of our DFT code, with the cells pooled. A participation ratio is 1 where all atoms share a mode's energy equally.", "known_error": "They weren't checked against measurements. In four cells of various glasses, VASP's wavenumbers agreed within about 5 cm⁻¹ (root mean square). So small a cell describes the lowest band poorly, and overstates a localised mode's participation ratio.", "columns": ["per cent of the modes", "their mean diffusivity in mm²/s", "per cent of the conductivity at 300 K", "their mean participation ratio at Γ", "per cent of the infrared intensity at Γ, by the Born charges of every cell"], "by_wavenumber_per_cm": {"0 to 50": [1.5, 0.928, 6.0, 0.15, 0.2], "50 to 100": [8.3, 0.447, 16.2, 0.26, 1.1], "100 to 150": [11.4, 0.391, 18.9, 0.32, 2.1], "150 to 200": [9.9, 0.373, 15.2, 0.38, 4.1], "200 to 250": [8.5, 0.312, 10.7, 0.4, 6.1], "250 to 300": [7.6, 0.249, 7.2, 0.38, 5.3], "300 to 350": [6.0, 0.201, 4.3, 0.33, 7.1], "350 to 400": [5.9, 0.18, 3.6, 0.26, 9.0], "400 to 450": [5.8, 0.189, 3.4, 0.26, 10.6], "450 to 500": [5.9, 0.212, 3.6, 0.24, 12.5], "500 to 550": [5.9, 0.221, 3.5, 0.25, 9.9], "550 to 600": [5.6, 0.205, 2.8, 0.22, 8.2], "600 to 650": [5.1, 0.174, 1.9, 0.18, 7.2], "650 to 700": [4.4, 0.151, 1.3, 0.16, 5.6], "700 to 750": [3.7, 0.125, 0.8, 0.12, 3.6], "750 to 800": [2.5, 0.081, 0.3, 0.07, 2.9], "800 to 850": [1.5, 0.067, 0.1, 0.05, 3.1], "850 to 900": [0.4, 0.063, 0.0, 0.03, 1.2], "900 to 950": [0.1, 0.017, 0.0, 0.02, 0.1]}}, "dielectric_response": {"method": "Perturbation theory in r²SCAN+rVV10 by our DFT code, on a shifted 2×2×2 mesh, with the ions' part from the harmonic modes at Γ. One soft mode can dominate that part in a cell, so these are medians over every cell.", "known_error": "These weren't themselves checked against measurements. In 356 oxide cells both constants were a median 2% above those of a method in VASP, whose static constant erred by about 25% against measured oxides. That one was 1.6 to 1.8 times too high for five of nine films with much La or Zr, and only 0.4 to 0.6 of the four highest measured constants, those of Nb₂O₅, SrTa₂O₆, LaLuO₃ and a bismuth borate.", "electronic_dielectric_constant": 3.95, "static_dielectric_constant": 13.1, "mean_born_charges_e": {"Al": 2.83, "Ga": 2.9, "O": -2.01, "Sn": 3.9, "Zn": 2.15}}, "run_times": ["r²SCAN+rVV10 relaxation, perturbation theory with a field and Allen–Feldman sums in our DFT code, 6 runs (96 to 103 atoms): 521 to 1,049 s each on 16 vCPUs (AMD EPYC, Intel Xeon)."]}